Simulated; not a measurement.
{"formula": "La3Se4", "space_group": "I-43d", "property": "surface energy and work function", "of": {"face": "(1 1 0)", "terminations": ["half a plane of La, with Se at 0.64 Å beneath it as cut", "half a plane of La, with Se at 0.64 Å beneath it as cut"]}, "method": {"name": "r²SCAN+rVV10 on a slab", "program": "dft", "known_error": "In our r²SCAN tests, work functions were 0.2 eV too low on average and up to 0.7 (37 faces of 16 crystals), and five elements' mean surface energies within 21% of measurement; compounds' are untested."}, "notes": ["The surface stress is rough: in our test on one face of a metal, it went from 0.8 to 1.9 N/m with the mesh and the thickness.", "The cut leaves half of one plane on each side, and a face that ends in a whole plane can have very different values.", "The cut breaks 20.7 La–Se (3.06 to 3.22 Å) bonds per nm², for the two new faces together.", "The slab's two sides end in the same planes, but their atoms may lie differently, so its energy and stress are their means, and any pair of numbers has one for each.", "The slab is bare and stoichiometric. A learned potential (PET-OMat) chose its cut and starting positions, from which r²SCAN+rVV10 relaxed it, with its middle held. A reconstruction may have been missed, and no other thickness was tried."], "values": {"mean_surface_energy_J_per_m2": 0.92, "work_function_eV": [2.57, 2.6], "mean_tensile_surface_stress_averaged_over_directions_N_per_m": 0.1, "outer_atoms_move_out_from_slab_middle_A": [{"La": -0.38}, {"La": -0.43}]}, "structure": {"cell": {"a": 9.057}, "sites": [["La", "12a", 0.375, 0, 0.25], ["Se", "16c", 0.0752, 0.0752, 0.0752]], "relaxed_in": "r²SCAN+rVV10", "starting_structure": "a measured one from the Crystallography Open Database", "slab": {"atoms": 56, "thickness_A": 12.8, "surface_cell": {"a": 7.84, "b": 15.02, "gamma": 100.0}}}, "ground_state": {"method": "r²SCAN+rVV10", "program": "dft", "energy_above_hull_meV_per_atom": 6, "magnetic_order": "none"}, "notes_on_the_results": {"notes": ["Another cut of this face gives 0.91 J/m², as the mean of its two sides.", "Another cut of this face gives 0.96 J/m²."]}, "run_times": {"this_property": ["The learned potential PET-OMat, first guess at the structure, which DFT may not use (14 atoms): 7 s on 4 vCPUs (Intel Xeon).", "The learned potential PET-OMat, screening and relaxations of candidate slabs, 3 runs (at most 112 atoms): from 54 s (1 face) to 3.4 min (9 faces) on 16 vCPUs (AMD EPYC), summing to 5.8 min.", "r²SCAN+rVV10 relaxation in a fixed cell, 8 runs (cell with vacuum): from 67 s (28 atoms, 25 k-points, 5 steps) to 3.4 min (56 atoms, 15 k-points, 6 steps) on 16 vCPUs (AMD EPYC), summing to 16 min.", "r²SCAN+rVV10 single point, 12 runs: from 57 s (14 atoms, 540 k-points) to 4.1 min (56 atoms, 28 k-points, cell with vacuum) on 16 vCPUs, summing to 24 min.", "Together these used 12 vCPU-hours.", "These runs were for 8 cuts of its faces together."]}}